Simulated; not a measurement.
{"formula": "C12H17OP", "space_group": "P2_1", "property": "electric field gradients and quadrupole couplings", "method": {"name": "r²SCAN+rVV10", "program": "dft", "known_error": "In our tests on 74 crystals, 83 quadrupole couplings of various elements lay typically 10% from the measured ones, and within 25% four times in five, though small ones can be far off."}, "notes": ["The gradients are for atoms at rest. Vzz is the tensor's principal value of largest size. A coupling is the size of eQVzz/h, for the isotope's tabulated quadrupole moment Q (Stone, IAEA, INDC(NDS)-0833, 2021). A site's number counts its element's sites in the structure's order.", "Our tests had no ²H. Where water or a CH₃, NH₃ or NH₄ group turns, a measured coupling is an average, and can be far smaller.", "The remaining notes are on the crystal's structure and ground state.", "In a crystal of molecules, the gap in r²SCAN+rVV10 was typically 35 to 45% narrower than by G₀W₀ in our tests."], "caution": "Some of these results are doubtful; see the notes after them.", "structure": {"cell": {"a": 6.261, "b": 7.313, "c": 11.843, "beta": 100.49}, "sites": [["C", "2a", 0.0023, 0, 0.1368], ["C", "2a", 0.0489, 0.8759, 0.4263], ["C", "2a", 0.1394, 0.8791, 0.5425], ["C", "2a", 0.1521, 0.7805, 0.3491], ["C", "2a", 0.1525, 0.1492, 0.1953], ["C", "2a", 0.242, 0.5373, 0.8732], ["C", "2a", 0.2484, 0.2136, 0.8166], ["C", "2a", 0.3016, 0.0163, 0.8502], ["C", "2a", 0.3338, 0.7878, 0.5822], ["C", "2a", 0.3454, 0.6874, 0.3899], ["C", "2a", 0.3593, 0.3559, 0.9028], ["C", "2a", 0.4364, 0.6913, 0.5062], ["H", "2a", 0.0309, 0.9805, 0.0488], ["H", "2a", 0.0578, 0.9538, 0.6014], ["H", "2a", 0.1024, 0.4481, 0.6031], ["H", "2a", 0.1258, 0.1744, 0.2827], ["H", "2a", 0.1247, 0.2782, 0.1481], ["H", "2a", 0.2068, 0.9204, 0.7907], ["H", "2a", 0.2639, -0.0119, 0.9349], ["H", "2a", 0.2747, 0.5882, 0.7908], ["H", "2a", 0.2935, 0.6417, 0.9383], ["H", "2a", 0.2925, 0.2428, 0.7329], ["H", "2a", 0.3233, 0.1122, 0.2005], ["H", "2a", 0.342, 0.3147, 0.9897], ["H", "2a", 0.4062, 0.7923, 0.6726], ["H", "2a", 0.4209, 0.6103, 0.3295], ["H", "2a", 0.4746, -0.009, 0.8536], ["H", "2a", 0.4135, 0.1186, 0.4627], ["H", "2a", 0.533, 0.3615, 0.9013], ["P", "2a", 0.0409, 0.7679, 0.197], ["O", "2a", 0.1703, 0.6416, 0.1365]], "relaxed_in": "r²SCAN+rVV10", "starting_structure": "a measured one from the Crystallography Open Database"}, "values": {"sites": {"C1": {"Vzz_1e21_V_per_m2": -0.54, "asymmetry": 0.56}, "C2": {"Vzz_1e21_V_per_m2": 3.0, "asymmetry": 0.08}, "C3": {"Vzz_1e21_V_per_m2": 3.02, "asymmetry": 0.1}, "C4": {"Vzz_1e21_V_per_m2": 2.56, "asymmetry": 0.2}, "C5": {"Vzz_1e21_V_per_m2": 0.8, "asymmetry": 0.6}, "C6": {"Vzz_1e21_V_per_m2": -0.82, "asymmetry": 0.8}, "C7": {"Vzz_1e21_V_per_m2": 0.2, "asymmetry": 0.39}, "C8": {"Vzz_1e21_V_per_m2": 0.86, "asymmetry": 0.45}, "C9": {"Vzz_1e21_V_per_m2": 3.18, "asymmetry": 0.12}, "C10": {"Vzz_1e21_V_per_m2": 3.33, "asymmetry": 0.08}, "C11": {"Vzz_1e21_V_per_m2": 0.74, "asymmetry": 0.93}, "C12": {"Vzz_1e21_V_per_m2": 3.18, "asymmetry": 0.06}, "H1": {"Vzz_1e21_V_per_m2": 2.63, "asymmetry": 0.04, "isotope": "2H", "quadrupole_coupling_size_MHz": 0.182, "highest_NQR_line_MHz": 0.138}, "H2": {"Vzz_1e21_V_per_m2": 2.87, "asymmetry": 0.06, "isotope": "2H", "quadrupole_coupling_size_MHz": 0.198, "highest_NQR_line_MHz": 0.152}, "H3": {"Vzz_1e21_V_per_m2": 2.84, "asymmetry": 0.07, "isotope": "2H", "quadrupole_coupling_size_MHz": 0.197, "highest_NQR_line_MHz": 0.151}, "H4": {"Vzz_1e21_V_per_m2": 2.78, "asymmetry": 0.03, "isotope": "2H", "quadrupole_coupling_size_MHz": 0.192, "highest_NQR_line_MHz": 0.145}, "H5": {"Vzz_1e21_V_per_m2": 2.7, "asymmetry": 0.01, "isotope": "2H", "quadrupole_coupling_size_MHz": 0.187, "highest_NQR_line_MHz": 0.141}, "H6": {"Vzz_1e21_V_per_m2": 2.84, "asymmetry": 0.03, "isotope": "2H", "quadrupole_coupling_size_MHz": 0.197, "highest_NQR_line_MHz": 0.149}, "H7": {"Vzz_1e21_V_per_m2": 2.83, "asymmetry": 0.04, "isotope": "2H", "quadrupole_coupling_size_MHz": 0.196, "highest_NQR_line_MHz": 0.148}, "H8": {"Vzz_1e21_V_per_m2": 2.72, "asymmetry": 0.01, "isotope": "2H", "quadrupole_coupling_size_MHz": 0.188, "highest_NQR_line_MHz": 0.142}, "H9": {"Vzz_1e21_V_per_m2": 2.75, "asymmetry": 0.02, "isotope": "2H", "quadrupole_coupling_size_MHz": 0.19, "highest_NQR_line_MHz": 0.143}, "H10": {"Vzz_1e21_V_per_m2": 2.69, "asymmetry": 0.02, "isotope": "2H", "quadrupole_coupling_size_MHz": 0.186, "highest_NQR_line_MHz": 0.141}, "H11": {"Vzz_1e21_V_per_m2": 2.8, "asymmetry": 0.04, "isotope": "2H", "quadrupole_coupling_size_MHz": 0.193, "highest_NQR_line_MHz": 0.147}, "H12": {"Vzz_1e21_V_per_m2": 2.7, "asymmetry": 0.01, "isotope": "2H", "quadrupole_coupling_size_MHz": 0.187, "highest_NQR_line_MHz": 0.141}, "H13": {"Vzz_1e21_V_per_m2": 2.87, "asymmetry": 0.05, "isotope": "2H", "quadrupole_coupling_size_MHz": 0.199, "highest_NQR_line_MHz": 0.151}, "H14": {"Vzz_1e21_V_per_m2": 2.85, "asymmetry": 0.04, "isotope": "2H", "quadrupole_coupling_size_MHz": 0.197, "highest_NQR_line_MHz": 0.15}, "H15": {"Vzz_1e21_V_per_m2": 2.7, "asymmetry": 0.01, "isotope": "2H", "quadrupole_coupling_size_MHz": 0.186, "highest_NQR_line_MHz": 0.14}, "H16": {"Vzz_1e21_V_per_m2": 2.85, "asymmetry": 0.06, "isotope": "2H", "quadrupole_coupling_size_MHz": 0.197, "highest_NQR_line_MHz": 0.151}, "H17": {"Vzz_1e21_V_per_m2": 2.75, "asymmetry": 0.01, "isotope": "2H", "quadrupole_coupling_size_MHz": 0.19, "highest_NQR_line_MHz": 0.143}, "P": {"Vzz_1e21_V_per_m2": 1.88, "asymmetry": 0.9}, "O": {"Vzz_1e21_V_per_m2": 8.15, "asymmetry": 0.1, "Vzz_axis": "towards a neighbouring P", "isotope": "17O", "quadrupole_coupling_size_MHz": 5.04, "highest_NQR_line_MHz": 1.51}}}, "ground_state": {"method": "r²SCAN+rVV10", "program": "dft", "energy_above_hull_meV_per_atom": 91, "magnetic_order": "none"}, "notes_on_the_results": {"notes": ["Among the atoms of O, Vzz lies along 2 different directions.", "By Löwdin's projections, O's p orbital along the axis of Vzz holds 1.55 electrons, and the two across it 1.76 each on average. These counts move charge from anions to cations, so they compare only between sites with like neighbours, and to about 0.03 electron. In our tests such counts followed large changes of a gradient, but not always those of about 10%.", "Where the asymmetry is near 1, Vzz's sign and axis say little.", "The remaining notes are on the crystal's structure and ground state.", "Its volume ends 8% smaller than in the measured structure from which it began. The calculation leaves out thermal and zero-point expansion."]}, "run_times": {"this_property": ["r²SCAN+rVV10 single point with electric field gradients (62 atoms, 72 k-points): 26 s on 16 vCPUs (AMD EPYC).", "r²SCAN+rVV10 single point (62 atoms, 72 k-points): 33 s on 16 vCPUs (AMD EPYC).", "Together these used 16 vCPU-minutes."]}}